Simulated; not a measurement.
{"formula": "Ba3GeO", "space_group": "Pnma", "property": "barrier to an ion's migration", "of": {"ion": "Ba", "charge": 2, "mechanism": "vacancy", "path": "the easiest"}, "method": {"name": "HSE06 in a supercell, on paths from nudged elastic bands in the learned potential PET-MAD", "program": "The DFT code, with UPET 0.3.1 and ASE 3.30 for the paths", "known_error": "In our tests on 21 barriers of charged defects in insulators, nearly all of them vacancies, HSE06 missed the measured one by 0.16 eV on average and was too low in 17, where r²SCAN missed by 0.13 eV."}, "notes": ["The barrier is the least energy, above the lowest form of one isolated vacancy, at which the hops that were found join into an endless path. The energy to make the vacancy, its binding to other defects, and zero-point motion are left out.", "The potential's own figures come from structures that the learned potential PET-MAD relaxed and DFT didn't. The potential was trained on r²SCAN, and has no notion of charge.", "HSE06 samples the supercell's whole zone with a mesh of 4 k-points.", "An element's sites are numbered in the order in which the structure lists them.", "The search follows a limited number of forms and hops, and can miss a lower path.", "Fixed settings of the search for hops, unless a run says otherwise: BFGS relaxes the defect's forms to 0.015 eV/Å or for 150 steps, whichever comes first. Each hop is first relaxed halfway along, in up to 5 of the roomiest ways past the atoms in between. Only hops that may bear on a barrier, and a few more, get a band, by one of those ways. Another way gets one only if its middle lies below that band's top, so a lower way can be missed. A band starts with 5 to 9 images between its ends, and has springs of 1 eV/Å² and the improved tangent. FIRE moves it to 0.3 eV/Å or for 25 steps, and then, with its top image climbing and looser limits for the others, to 0.04 eV/Å or for 80 steps. A band that passes a resting place is split there. A top image that hasn't settled is then moved on its own, by BFGS. A hop is given up if its ends relax to other places, if over 0.12 eV/Å is left on its top image, or if an atom jumps over 2.2 Å between images. In a larger cell BFGS relaxes each form and saddle to 0.01 eV/Å or for 110 steps, with a saddle kept from moving along its band. Any band still running 120 minutes into the search is stopped, and so is any relaxation at 180 minutes.", "Fixed settings of DFT's correction of a hop: it takes up to 10 quasi-Newton steps, which start from the potential's force constants and move no atom over 0.2 Å. They end once the next is predicted to change the energy by under 0.02 eV, or 0.06 after the last that is allowed, and that change is added. A saddle whose first forces reach 0.15 eV/Å (rms) is also tested by a step off it, if any step is left. HSE06 takes its own such steps after the semilocal functional's, from that one's geometry and force constants wherever it has settled the cell."], "caution": "The crystal's structure or ground state is in some doubt; see the notes after the results.", "values": {"barrier_eV": 0.37, "path_crosses_the_crystal": "in the bc plane", "hops_calculated_in_DFT": [{"between": "Ba2 and Ba1", "length_Å": 3.85, "direction": "along ⟨221⟩", "saddle_above_the_lowest_form_eV": 0.34}, {"between": "Ba2 and Ba2", "length_Å": 3.87, "saddle_above_the_lowest_form_eV": 0.37}, {"between": "Ba2 and Ba2", "length_Å": 3.82, "direction": "in the ac plane", "saddle_above_the_lowest_form_eV": 0.39}, {"between": "Ba2 and Ba1", "length_Å": 3.87, "saddle_above_the_lowest_form_eV": 0.4}, {"between": "Ba2 and Ba1", "length_Å": 3.83, "saddle_above_the_lowest_form_eV": 0.44}], "energy_above_the_lowest_form_eV": {"Ba2": 0.0, "Ba1": 0.01}, "neighbours_of_the_moving_ion": {"at_the_limiting_saddle": "1 O at 2.45 Å and 2 Ge at 3.31 Å", "nearest_other_atom_there": "Ba at 3.69 Å", "nearest_O_there_had_they_not_moved": "2.24 Å", "nearest_O_when_it_is_on_its_lattice_site": "2 at 2.72 Å"}, "by_the_learned_potential_alone": {"barrier_without_size_correction_eV": 0.54, "energies_along_the_limiting_hop_without_size_correction_eV": [0.0, 0.1, 0.36, 0.54, 0.43, 0.25, 0.15, 0.08, 0.0], "limiting_hop_bows_by_Å": 0.3}}, "structure": {"cell": {"a": 7.58, "b": 10.705, "c": 7.511}, "sites": [["Ba", "4c", 0.0148, 0.25, 0.073], ["Ba", "8d", 0.217, 0.0379, 0.7162], ["Ge", "4c", 0.4706, 0.25, 0.9902], ["O", "4a", 0, 0, 0]], "relaxed_in": "r²SCAN+rVV10", "starting_structure": "a calculated one from the Materials Project"}, "ground_state": {"method": "r²SCAN+rVV10", "program": "dft", "energy_above_hull_meV_per_atom": 0, "magnetic_order": "none"}, "notes_on_the_results": {"notes": ["The supercell has 80 atoms and repeats every 15.0 Å, with the crystal's lattice held. The vacancy is made by removing Ba²⁺, against a uniform background charge, so no polaron goes with it. The lattice is r²SCAN+rVV10's, and HSE06's own could give another barrier. Nothing is added to HSE06 for the dispersion forces that the ground state's method has. The potential has no notion of charge, so its own energies may be those of another charge.", "As the potential relaxes it in this supercell, without DFT, the vacancy is lowest at Ba2. It is 0.02 eV higher at Ba1.", "For the lowest vacancy and the other form, DFT's energy is that of a structure which the potential relaxed and DFT didn't, since DFT's forces on it were already small.", "The barrier isn't corrected for the strain between the defect and its periodic copies, which is often worth 0.1 eV. The potential's correction, from a cell of 320 atoms (21.3 Å), wasn't applied, since the potential misses HSE06's energy for a form or saddle here by over 0.2 eV.", "For comparison, r²SCAN+rVV10 by the DFT code puts the limiting saddle 0.41 eV above the same form of the vacancy, in the same supercell, where HSE06 has 0.37. r²SCAN+rVV10's forces were already small for the vacancy, which it left as the potential had relaxed it.", "On the vacancy as the potential had relaxed it, HSE06 found forces of 0.04 eV/Å (rms), for which the change from relaxing, under 0.02 eV, was only estimated. On the saddle as r²SCAN+rVV10 had relaxed it, HSE06 found forces of 0.03 eV/Å (rms), for which the change from relaxing, under 0.02 eV, was only estimated.", "Of 13 candidate hops, the potential has a finished band for 6. With no correction for the cell's size, it has the limiting hop's top at 0.54 eV. The lowest hop that this calculation left to the potential is one from Ba2 to Ba1, of 3.89 Å, with its top at 0.71 eV. Those with no finished band include one from Ba2 to Ba2, of 4.54 Å along b, whose roughly relaxed middle lies at 1.66 eV.", "HSE06's barrier was sought only for the easiest path. In the semilocal functional, the easiest path takes 0.46 eV, and joining hops into one network in all three directions takes 0.47 eV, by a calculation that rests partly on structures which only the potential relaxed.", "In the supercell the potential has 0.54 eV for the saddle that limits its own easiest path, and on the same structures, with no atom moved, a second potential, PET-OMat, has 0.43 eV.", "The remaining notes are on the crystal's structure and ground state.", "In r²SCAN+rVV10, a gap as narrow as this crystal's is often half the real one, or less."]}, "run_times": {"this_property": ["HSE06 single point (20 atoms, 8 k-points): 20 s on 16 vCPUs (AMD EPYC).", "HSE06 single point, 7 runs (79 atoms, 4 k-points, charged cell): 1.8 to 2.3 min each on 32 vCPUs (AMD EPYC), summing to 15 min.", "r²SCAN+rVV10 single point (20 atoms, 8 k-points): 16 s on 4 vCPUs (AMD EPYC).", "r²SCAN+rVV10 single point, 12 runs (79 atoms, 4 k-points, charged cell): 24 to 43 s each on 16 vCPUs (AMD EPYC), summing to 6.7 min.", "The learned potential PET-MAD, relaxations and nudged elastic bands for a vacancy's hops, then single points of the smaller cell in PET-OMat (79 atoms, at least 6 paths, minima and saddles relaxed again with 319 atoms): 2.9 min on 16 vCPUs (AMD EPYC).", "The learned potential PET-MAD, finite-difference Hessian to precondition DFT's steps, 7 runs (79 atoms): 45 to 76 s each on 4 vCPUs, summing to 7.0 min.", "Together these used 11 vCPU-hours."]}}